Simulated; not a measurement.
{"formula": "CuCdCr4Se8", "space_group": "F-43m", "property": "orbital make-up of the electronic states", "method": {"name": "r²SCAN, with Löwdin's projections of the states", "program": "our DFT code", "known_error": "In our tests on 61 crystals, our DFT code and VASP agreed within 0.05 eV on a centre and 1 point on a share nine times in ten, but another choice of orbitals often changes a share by 10 to 60% of itself, and typically moves a centre by 0.1 eV, or by 0.3 for an early metal's d and 0.7 for a metal's p."}, "notes": ["Our DFT code projects the states on free atoms' orbitals, made orthogonal by Löwdin's method, and our own script averages over energy, so counts and shares are approximate.", "A shell's centre is the mean energy of the middle 80% of its filled states, over all its element's atoms, and its marks are the means around their 10% and 90% points. Its count includes its share of the bonds, so a formally empty shell has one too.", "In our tests against measurement (in arXiv:1505.05245 and arXiv:2007.11150), r²SCAN put the d states of Zn and Cd 1.6 to 3.2 eV too high.", "Energies are from the Fermi level, and states are counted down to −12 eV, or −17 for Cd 4d, Cr 3d and Se 4p. A shell may have gaps between its marks, so its centre is a mean and needn't be a level. Weight in a distant band can pull a mark far out, and the centre too.", "Densities of states are of both spins, and are converged to about 5%, except beside narrow peaks and in dips. Those at the Fermi level are averaged over about 0.1 eV, so beside a steep edge they take in its tail.", "The rest of the states lies in shells that aren't named, such as most elements' outer s, or in no orbital, as between the atoms. Most metals' empty p shells aren't projected on, so their neighbours' counts and shares take in part of that weight.", "These states are calculated without spin–orbit coupling, which would split Se 4p.", "The remaining notes are on the crystal's structure and ground state.", "Without a U, r²SCAN can turn an insulating sulfide or selenide with moments into a metal, as r²SCAN did GaV₄S₈ in our tests, though most such metals had no gap in HSE06 either.", "r²SCAN can give a metal moments that are too large, or that the real one lacks, and can choose the wrong order."], "structure": {"cell": {"a": 10.604}, "sites": [["Cu", "4a", 0, 0, 0], ["Cd", "4c", 0.25, 0.25, 0.25], ["Cr", "16e", 0.6271, 0.6271, 0.6271], ["Se", "16e", 0.3895, 0.3895, 0.3895], ["Se", "16e", 0.8673, 0.8673, 0.8673]], "relaxed_in": "r²SCAN", "starting_structure": "a calculated one, made by putting other elements into a structure from the Materials Project or the Crystallography Open Database and relaxing it with the learned potential PET-OMat"}, "values": {"filled_shells": {"Cu 3d": {"electrons_per_atom": 9.7, "centre_eV": -1.88, "lower_mark_eV": -3.3, "upper_mark_eV": -0.7}, "Cd 4d": {"electrons_per_atom": 10.0, "centre_eV": -8.59, "lower_mark_eV": -8.7, "upper_mark_eV": -8.3}, "Cr 3d": {"electrons_per_atom": 4.7, "centre_eV": -2.09, "lower_mark_eV": -4.6, "upper_mark_eV": -0.9}, "Se 4p": {"electrons_per_atom": 4.7, "centre_eV": -2.87, "lower_mark_eV": -4.9, "upper_mark_eV": -0.9}}, "states_at_the_fermi_level_per_eV_per_atom": 0.34, "mean_states_per_eV_per_atom_in_ranges_from_the_fermi_level": {"−1.5 to 0 eV": 0.88, "−0.3 to 0 eV": 0.38, "0 to 0.3 eV": 0.22, "0 to 1.5 eV": 0.12}, "shares_at_the_fermi_level_percent": {"Se 4p": 67, "Cr 3d": 17, "Cu 3d": 12, "the rest": 4}, "states_at_the_fermi_level_per_eV_per_atom_of_its_element": {"Cu 3d": 0.57, "Cd 4d": 0.019, "Cr 3d": 0.2, "Se 4p": 0.4}}, "ground_state": {"method": "r²SCAN", "program": "our DFT code", "energy_above_hull_meV_per_atom": 18, "magnetic_order": "ferromagnetic"}, "notes_on_the_results": {"notes": ["Within 1.5 eV of the Fermi level the density of states, per eV and atom and averaged over about 0.1 eV, is highest (2.04) at the lower end of that range. Unaveraged, it is under 0.002, as in a gap or a very light band, from about +0.38 to +0.98 eV.", "The remaining notes are on the crystal's structure and ground state.", "The ground state's Fermi level lies about 0.4 eV below a gap of about 0.6 eV, with 1 hole between them for every 14 atoms."]}, "run_times": {"this_property": ["Our DFT code, r²SCAN single point with density of states (14 atoms, 6×6×6 k-mesh, 11×11×11 k-mesh for the density of states, spin-polarised): 2.4 min on 16 vCPUs (Intel Xeon)."]}}